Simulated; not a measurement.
{"formula": "CdC5ONH5Cl2", "space_group": "C2/c", "property": "Seebeck coefficient against doping and temperature", "of": {"carriers": "electrons"}, "method": {"name": "Boltzmann equation at a constant relaxation time, on HSE06's bands with spin–orbit coupling, as our own script fitted them to its levels and r²SCAN's", "program": "The DFT code and BoltzTraP2 26.3.1", "known_error": "In our only tests with gaps over 1 eV in r²SCAN, on three oxides and TiCoSb, whose gaps reach 2.2 eV, it fell short of all 14 measured coefficients, typically by a third."}, "notes": ["BoltzTraP2 interpolated the bands from 111 k-points that symmetry leaves distinct, and misses further points near the edges by about 1 meV.", "Each mass is that of one parabolic band with as many electrons and the same conductivity or Seebeck coefficient.", "While one sign of carrier conducts, the coefficient depends on how the relaxation time changes with energy, and not on its length. The second set of values has scattering in proportion to the density of states, which in doped crystals missed measurements by more, nearly always falling short, and sometimes had the wrong sign.", "The highest power factor is sought among the dopings of 10¹⁷ to 10²¹ per cm³ that give the coefficient the carriers' own sign, and leave the Fermi level within 0.5 eV of the gap.", "Doping only moves the Fermi level in the static crystal's bands, which is crude at 10²¹ per cm³. Phonon drag and polarons are left out, and whether the crystal can be so doped or so heated isn't calculated.", "The remaining notes are on the crystal's structure and ground state.", "The gap in r²SCAN+rVV10 is typically 20 to 30% too narrow, by our tests."], "caution": "Some of these results are doubtful; see the notes after them.", "values": {"net_doping_per_cm3": [1e+18, 1e+19, 1e+20, 1e+21], "seebeck_coefficient_microvolt_per_K": {"300 K": [-688, -490, -291, -99], "600 K": [-734, -535, -336, -132], "900 K": [-749, -550, -351, -143]}, "seebeck_coefficient_with_scattering_by_density_of_states_microvolt_per_K": {"300 K": [-675, -477, -280, -99], "600 K": [-736, -537, -339, -141], "900 K": [-754, -556, -357, -152]}, "seebeck_coefficient_by_axis_microvolt_per_K": {"best conducting": {"300 K": [-696, -498, -300, -110], "600 K": [-744, -545, -346, -141], "900 K": [-756, -558, -359, -150]}, "second": {"300 K": [-661, -462, -263, -53], "600 K": [-691, -493, -293, -79], "900 K": [-708, -509, -310, -98]}, "third": {"300 K": [-694, -496, -298, -96], "600 K": [-723, -525, -325, -112], "900 K": [-736, -538, -338, -129]}}, "conductivity_over_relaxation_time_1e18_per_ohm_m_s": {"300 K": [0.007, 0.07, 0.7, 6.5], "600 K": [0.0062, 0.062, 0.61, 5.6], "900 K": [0.0053, 0.053, 0.53, 4.8]}, "conductivity_over_relaxation_time_by_axis_1e18_per_ohm_m_s": {"best conducting": {"300 K": [0.015, 0.15, 1.5, 15], "600 K": [0.015, 0.15, 1.5, 14], "900 K": [0.013, 0.13, 1.3, 12]}, "second": {"300 K": [0.005, 0.05, 0.49, 3.5], "600 K": [0.0033, 0.033, 0.32, 2.4], "900 K": [0.0023, 0.023, 0.23, 1.7]}, "third": {"300 K": [0.00075, 0.0075, 0.075, 0.75], "600 K": [0.00065, 0.0065, 0.064, 0.57], "900 K": [0.00053, 0.0053, 0.052, 0.45]}}, "fermi_level_above_the_conduction_band_bottom_eV": {"300 K": [-0.15, -0.09, -0.03, 0.06], "600 K": [-0.35, -0.23, -0.11, 0.04], "900 K": [-0.55, -0.38, -0.19, 0.01]}, "conductivity_mass_in_electron_masses": {"300 K": [4.0, 4.0, 4.0, 4.3], "600 K": [4.6, 4.6, 4.6, 5.0], "900 K": [5.3, 5.3, 5.3, 5.9]}, "seebeck_mass_in_electron_masses": {"300 K": [4.5, 4.5, 4.4, 3.6], "600 K": [3.2, 3.2, 3.2, 2.5], "900 K": [2.4, 2.4, 2.4, 1.9]}, "highest_power_factor_over_relaxation_time_1e10_W_per_m_K2_s": {"300 K": 8.2, "600 K": 11, "900 K": 11}, "doping_at_that_power_factor_per_cm3": {"300 K": 4e+20, "600 K": 5e+20, "900 K": 6e+20}, "seebeck_coefficient_at_that_power_factor_microvolt_per_K": {"300 K": -171, "600 K": -188, "900 K": -198}, "gap_of_these_bands_eV": 4.57}, "structure": {"cell": {"a": 9.147, "b": 15.418, "c": 6.68, "beta": 127.26}, "sites": [["N", "4e", 0, 0.3679, 0.25], ["H", "4e", 0, 0.4339, 0.25], ["H", "8f", 0.0885, 0.2031, 0.6323], ["H", "8f", 0.0882, 0.3651, 0.6174], ["Cd", "4a", 0, 0, 0], ["C", "4e", 0, 0.1887, 0.25], ["C", "8f", 0.0478, 0.2367, 0.4633], ["C", "8f", 0.0486, 0.3252, 0.4585], ["O", "4e", 0, 0.105, 0.25], ["Cl", "8f", 0.2453, 0.0612, 0.9562]], "relaxed_in": "r²SCAN+rVV10", "starting_structure": "a measured one from the Crystallography Open Database"}, "ground_state": {"method": "r²SCAN+rVV10", "program": "dft", "energy_above_hull_meV_per_atom": 171, "magnetic_order": "none"}, "notes_on_the_results": {"notes": ["The bands are r²SCAN's, corrected by a fit to HSE06's own levels at 36 k-points. Near the edges the fit misses a point that is left out of it by about 3 meV, on average.", "The bands have a gap of 4.57 eV, against a gap of 3.77 eV in r²SCAN with spin–orbit coupling.", "Within 0.3 eV of their bottom, the conduction bands have minima at the zone-boundary point k = (0.5, 0.5, −0.5) (one valley). Here k is in the reciprocal axes of the conventional cell. Valleys with a barrier of under 15 meV between them count as one.", "The values without an axis are for grains of all orientations side by side. In so low a symmetry the axes are the conductivity's principal ones, which are found anew at each doping and temperature. It can conduct under 5% as well along the third as it does at best, so the coefficient there is of little use."]}, "run_times": {"this_property": ["r²SCAN single point (30 atoms, 36 k-points): 16 s on 4 vCPUs (AMD EPYC).", "r²SCAN single point (30 atoms, 120 k-points): 14 s on 16 vCPUs (AMD EPYC).", "r²SCAN single point with band energies, 2 runs (30 atoms, 36 k-points): 11 s (bands at 31 k-points) and 15 s (bands at 64 k-points) on 16 vCPUs (AMD EPYC).", "r²SCAN+SOC single point with band energies, 4 runs (30 atoms, 36 k-points): from 14 s (bands at 6 k-points) to 55 s (bands at 94 k-points) on 16 vCPUs (AMD EPYC), summing to 2.0 min.", "Gaussian-process model of a hybrid's correction to the bands, 3 runs: 1 to 2 s each on 4 vCPUs (Intel Xeon), summing to 4 s.", "HSE06+SOC single point with band energies, 2 runs (30 atoms, 12 k-points, light settings): 86 s (bands at 12 k-points) and 1.9 min (bands at 18 k-points) on 32 vCPUs (AMD EPYC).", "BoltzTraP2, band interpolation and Boltzmann transport (30 atoms, 12 bands, 111 irreducible k-points): 4 s on 4 vCPUs (Intel Xeon).", "BoltzTraP2, band interpolation and search for valleys (30 atoms, 12 bands, 111 irreducible k-points): 2 s on 4 vCPUs (Intel Xeon).", "Together these used 2.5 vCPU-hours."]}}